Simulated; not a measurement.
{"material": "amorphous Nb₁₆La₁₄Te₇₀ oxide", "family": "optical oxide films and glasses", "design": {"base": "Te", "second": "Nb", "second_percent": 16, "third": "La", "third_percent": 14, "fourth": null, "fourth_percent": 0}, "nominal_atomic_percent": {"La": 4.65, "Nb": 5.32, "O": 66.78, "Te": 23.26}, "method": "One cell of this glass, which learned potentials quenched from the melt and DFT then relaxed. One cell's values scatter about the glass's. Springs kept the hot anions from pairing. So fast a quench leaves more disorder than a real glass has, and the composition may really crystallise or unmix. VASP then calculated the cells in r²SCAN+rVV10 at one k-point, without spin. A cell counts as relaxed if no force is over 0.15 eV/Å. A learned potential proposes how the ions follow a strain or a field, and directions in which it slides are pinned. That can leave one cell's modulus a fifth too high. The moduli are Voigt's averages, an upper bound. Neighbours are counted within 1.32 times the cation's usual distance to its three nearest anions, and their means are over the cations. The mean bond length averages each kind of bond's median. The formation energy is from the elements' crystals and molecules, whose runs had their own cutoff and k-meshes, with no correction. The electrons' responses are plain r²SCAN's. The spectrum is of independent electrons on a finer mesh, with the empty bands raised by HSE06's shift. Tauc's line is fitted where α is 30,000 to 200,000 per cm, and no gap is given where it ends well below the cells' lowest transitions. The index is at 633 nm, from ε∞ in a finite field, with that spectrum's dispersion.", "check_against_measurements": {"summary": "Against measurements on dense films and bulk glasses of oxides and oxynitrides, this method's mean error, and its root-mean-square error in a change, were: density 1% low and 5% (45 cases); Young's modulus 18% low and 21% (29 cases); index 1% high and 3% (34 cases); dielectric constant κ 3% low and 37% (76 cases); Tauc gap 13% low and 23% (31 cases, and 1 with no value). Over amorphous materials of all sorts, they were 1% high and 2% for 50 bond lengths, and 1% high and 13% for 53 coordination numbers. No formation energy or thermal conductivity was compared.", "properties": {"density": {"bar": "met", "least_change_taken_as_resolved": "12%"}, "Young's modulus": {"bar": "missed, with an error in a change of 21% (23% among films), against a bar of 11% and 64% for predicting no change", "least_change_taken_as_resolved": "26%"}, "refractive index": {"bar": "missed, with an error in a change of 4.1% among films, against a bar of 3.5% and 19% for predicting no change", "least_change_taken_as_resolved": "7%"}, "dielectric constant κ": {"bar": "missed, with an error in a change of 37% (45% among films), against a bar of 15% and 90% for predicting no change", "least_change_taken_as_resolved": "57%"}, "Tauc gap": {"bar": "missed, with an error in a change of 23%, against a bar of 9% and 39% for predicting no change", "least_change_taken_as_resolved": "26%"}, "mean bond length": {"bar": "missed, with an error in a change of 2.7% among films, against a bar of 2% and 22% for predicting no change", "least_change_taken_as_resolved": "4%"}, "mean coordination number": {"bar": "missed, with an error in a change of 13% (15% among films), against a bar of 10% and 69% for predicting no change", "least_change_taken_as_resolved": "17%"}}}, "atoms_in_the_cell": {"La": 5, "Nb": 5, "O": 68, "Te": 24}, "density_g_per_cm3": 5.452, "youngs_modulus_gpa": 56.682, "mean_coordination": 5.059, "mean_bond_length_angstrom": 2.111, "formation_energy_ev_per_atom": -1.792, "static_dielectric_constant": 21.444, "refractive_index": 2.128, "tauc_gap_ev": 3.993, "bulk_modulus_gpa": 39.189, "shear_modulus_gpa": 22.512, "electronic_dielectric_constant": 4.297, "hse06_gap_between_levels_at_gamma_ev": 3.814, "failures": [], "structure_from_the_learned_potential": {"cubic_cell_side_angstrom": 11.607, "positions_angstrom": {"La": [[2.135, 4.293, 10.356], [3.396, 10.133, 10.556], [7.201, 7.421, 0.954], [4.042, 1.803, 1.087], [7.176, 3.644, 11.206]], "Nb": [[11.337, 9.99, 8.592], [0.251, 6.203, 8.077], [8.866, 8.96, 3.241], [10.319, 5.241, 0.074], [2.775, 0.651, 4.182]], "O": [[11.501, 8.103, 8.124], [6.144, 10.697, 10.16], [10.138, 11.521, 8.635], [5.983, 1.466, 11.34], [4.628, 10.946, 0.907], [3.461, 10.957, 5.555], [2.69, 10.432, 2.915], [7.06, 8.803, 2.928], [8.551, 3.546, 6.149], [10.258, 9.163, 10.127], [10.82, 1.988, 1.454], [7.522, 8.483, 10.252], [3.405, 0.926, 10.328], [6.08, 5.945, 11.065], [1.953, 5.766, 8.415], [8.952, 9.258, 1.299], [10.756, 2.11, 7.148], [10.524, 4.89, 7.384], [3.048, 2.104, 5.36], [8.272, 5.135, 1.101], [10.18, 5.575, 4.685], [10.779, 9.94, 2.813], [1.88, 8.645, 0.092], [8.582, 9.131, 8.086], [4.064, 6.231, 4.822], [0.984, 8.929, 4.787], [8.042, 1.737, 1.261], [2.205, 1.803, 2.778], [0.641, 2.829, 9.29], [9.347, 6.946, 11.332], [6.049, 4.352, 6.442], [0.833, 11.265, 0.674], [1.174, 3.554, 6.567], [9.652, 3.808, 10.891], [6.23, 6.05, 3.006], [11.251, 5.878, 9.853], [0.647, 6.538, 6.092], [4.541, 0.571, 3.277], [9.955, 11.347, 0.345], [6.378, 1.737, 6.141], [1.866, 4.477, 4.04], [4.699, 8.21, 9.927], [6.967, 6.798, 5.665], [1.458, 2.301, 0.341], [10.047, 8.267, 4.835], [0.609, 4.848, 0.437], [10.545, 5.048, 2.082], [9.023, 7.071, 2.714], [6.191, 6.685, 8.3], [7.26, 11.404, 7.912], [7.137, 4.144, 8.901], [3.111, 2.774, 8.235], [3.296, 6.259, 11.409], [7.453, 1.22, 3.897], [8.552, 10.475, 4.328], [0.44, 10.505, 6.887], [4.494, 3.379, 10.439], [2.905, 3.964, 1.41], [8.267, 1.117, 10.183], [4.538, 3.719, 3.983], [4.904, 8.66, 6.32], [8.909, 0.565, 6.151], [5.605, 3.705, 1.575], [9.428, 2.946, 3.485], [1.124, 10.476, 9.549], [0.933, 0.211, 4.557], [3.882, 10.461, 8.216], [4.297, 8.284, 1.54]], "Te": [[7.314, 0.132, 11.49], [4.523, 10.206, 2.64], [10.902, 9.764, 0.878], [3.087, 4.107, 5.392], [9.265, 1.301, 2.631], [1.166, 2.016, 7.72], [7.263, 11.576, 5.353], [4.651, 5.019, 2.524], [9.155, 7.746, 9.503], [4.54, 1.932, 9.206], [7.362, 5.366, 7.479], [4.825, 6.366, 9.723], [6.916, 3.2, 5.08], [8.907, 5.149, 3.044], [11.39, 10.368, 5.033], [10.602, 3.678, 5.92], [5.514, 7.436, 4.705], [11.538, 7.079, 4.458], [2.642, 7.37, 1.184], [3.251, 9.51, 6.745], [8.765, 1.102, 8.094], [1.174, 3.439, 2.025], [11.493, 1.115, 11.475], [6.735, 9.603, 8.648]]}}, "structure_relaxed_by_dft": {"cubic_cell_side_angstrom": 11.738, "positions_angstrom": {"La": [[2.082, 4.404, 10.483], [3.349, 10.27, 10.517], [7.312, 7.499, 1.013], [3.988, 1.828, 1.007], [7.198, 3.715, 11.391]], "Nb": [[11.296, 10.049, 8.672], [0.18, 6.243, 8.222], [9.052, 9.081, 3.245], [10.36, 5.262, 0.085], [2.988, 0.752, 4.227]], "O": [[11.449, 8.096, 8.356], [6.277, 10.806, 10.318], [10.227, 11.682, 8.795], [6.023, 1.494, 11.475], [4.409, 11.079, 0.799], [4.148, 11.251, 5.511], [2.856, 10.516, 3.109], [7.243, 8.935, 2.971], [8.683, 3.53, 6.246], [10.249, 9.282, 10.263], [10.914, 2.035, 1.4], [7.565, 8.521, 10.37], [3.412, 0.951, 10.345], [6.095, 6.053, 11.238], [1.901, 5.862, 8.564], [9.053, 9.349, 1.259], [10.887, 2.143, 7.254], [10.608, 4.913, 7.504], [3.195, 2.234, 5.376], [8.395, 5.21, 1.138], [10.306, 5.69, 4.708], [10.951, 9.946, 2.706], [1.999, 8.82, 0.109], [8.662, 9.233, 8.243], [4.051, 6.367, 4.829], [1.084, 8.965, 4.801], [8.117, 1.783, 1.275], [2.179, 1.743, 2.85], [0.669, 2.858, 9.404], [9.451, 7.004, 11.448], [6.135, 4.27, 6.59], [0.808, 11.381, 0.591], [1.137, 3.587, 6.669], [9.657, 3.849, 11.032], [6.275, 6.105, 2.944], [11.357, 5.832, 10.017], [0.548, 6.654, 6.239], [4.626, 0.662, 3.109], [10.061, 11.492, 0.36], [6.588, 1.677, 6.23], [1.912, 4.553, 4.088], [4.717, 8.316, 10.072], [6.889, 6.767, 5.767], [1.443, 2.286, 0.358], [10.29, 8.435, 4.839], [0.535, 4.749, 0.454], [10.661, 5.16, 2.104], [9.138, 7.166, 2.772], [6.171, 6.7, 8.434], [7.36, 11.503, 8.051], [7.142, 4.224, 9.09], [3.105, 2.827, 8.289], [3.275, 6.372, 11.596], [7.662, 1.22, 3.982], [8.793, 10.605, 4.355], [0.018, 10.36, 6.874], [4.45, 3.422, 10.54], [2.868, 3.984, 1.417], [8.323, 1.137, 10.314], [4.625, 3.883, 4.022], [4.905, 8.682, 6.395], [9.066, 0.473, 6.297], [5.58, 3.738, 1.546], [9.524, 3.029, 3.452], [1.054, 10.52, 9.494], [1.435, 11.722, 5.077], [4.025, 10.628, 8.222], [4.383, 8.383, 1.613]], "Te": [[7.374, 0.195, 11.628], [4.613, 10.396, 2.538], [10.965, 9.853, 0.788], [3.183, 4.249, 5.382], [9.374, 1.38, 2.622], [1.169, 2.062, 7.823], [7.481, 11.662, 5.387], [4.713, 5.093, 2.505], [9.208, 7.817, 9.642], [4.523, 2.019, 9.272], [7.342, 5.392, 7.635], [4.837, 6.478, 9.906], [7.074, 3.183, 5.221], [9.064, 5.256, 3.119], [11.703, 10.458, 4.965], [10.762, 3.692, 6.073], [5.524, 7.533, 4.795], [11.708, 7.136, 4.541], [2.706, 7.546, 1.225], [3.455, 9.905, 6.61], [8.823, 1.061, 8.213], [1.138, 3.456, 1.989], [11.595, 1.108, 11.589], [6.829, 9.722, 8.806]]}}, "run_times": ["melt and quench on the learned potential PET-MAD-S 1.6 (with VASP's single points, to correct its pressure), 6 runs (99 to 102 atoms): 7,087 to 9,715 s each on 4 vCPUs (AMD EPYC).", "r²SCAN+rVV10 relaxation in VASP, 6 runs (99 to 102 atoms): 930 to 3,116 s each on 16 vCPUs (AMD EPYC).", "r²SCAN response to a field in VASP, 4 runs (99 to 102 atoms): 1,718 to 4,514 s each on 16 vCPUs (AMD EPYC, Intel Xeon).", "r²SCAN+rVV10 force constants in VASP, 4 runs (99 to 102 atoms): 677 to 1,627 s each on 16 vCPUs (AMD EPYC, Intel Xeon).", "r²SCAN+rVV10 elastic constants in VASP, 6 runs (99 to 102 atoms): 1,131 to 2,164 s each on 16 vCPUs (AMD EPYC, Intel Xeon).", "HSE06 levels in VASP, 4 runs (99 to 102 atoms): 267 to 461 s each on 16 vCPUs (AMD EPYC, Intel Xeon).", "r²SCAN optical spectrum in VASP, 4 runs (99 to 102 atoms): 620 to 1,788 s each on 16 vCPUs (AMD EPYC, Intel Xeon)."]}